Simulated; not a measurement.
{"formula": "C14H22Cu3O16S2", "space_group": "P-1", "property": "magnetic ground state among collinear orders", "method": {"name": "r²SCAN+rVV10", "program": "dft", "known_error": "On insulators without a U in our tests, it told rightly whether a magnet has a net moment or is an antiferromagnet in 124 of 135, missed measured ordered moments by 0.4 μB on average, and gave an order to 9 of 22 that really have none. Its competing phases and elements may have used one too. Put on one zero, their energies agreed within 0.13 meV per atom in nine of ten, but about one magnetic run in fifty ended in another state."}, "notes": ["The moments are spins alone, and a site's is that within a sphere whose radius is about 0.4 of its atom's shortest bond.", "A label such as Cu1 counts that element's sites, in the structure's order.", "r²SCAN binds monovalent Cu in oxides too weakly against divalent Cu and the metal, by about 0.1 eV for each Cu atom in our test against measurement. So it makes Cu₂O unstable against CuO and Cu, though the real one is stable.", "Without a U, the gap in r²SCAN+rVV10 of a compound with moments on an open d shell can be several times too narrow."], "caution": "Some of these results are doubtful; see the notes after them.", "values": {"magnetic_order": "antiferromagnetic", "kind_of_order_is_decided_in_this_method": true, "net_moment_μB_per_formula_unit": 0.0, "site_moments_μB": {"Cu1": [0.7, -0.7], "Cu2": [0.69, -0.69], "O1": [0.05, -0.05], "O6": [0.04, -0.04], "O8": [0.05, -0.05]}, "list_of_orders": [{"order": "spins opposed in all of the Cu2–Cu2 pairs at 2.97 Å, none of the Cu1–Cu2 pairs at 2.99 Å, all of the Cu2–Cu2 pairs at 7.60 Å and none at 9.58 Å", "energy_meV_per_magnetic_atom": -11.4}, {"order": "the ground state's order (spins opposed in all of the Cu2–Cu2 pairs at 2.97 Å, none of the Cu1–Cu2 pairs at 2.99 Å, all of the Cu2–Cu2 pairs at 7.60 Å and all at 9.58 Å)", "energy_meV_per_magnetic_atom": -11.4}, {"order": "spins opposed in all of the Cu2–Cu2 pairs at 2.97 Å, none of the Cu1–Cu2 pairs at 2.99 Å, none of the Cu2–Cu2 pairs at 7.60 Å and none at 9.58 Å", "energy_meV_per_magnetic_atom": -11.4}, {"order": "parallel spins", "energy_meV_per_magnetic_atom": 0}]}, "structure": {"cell": {"a": 5.564, "b": 8.831, "c": 11.971, "alpha": 86.23, "beta": 75.62, "gamma": 78.02}, "sites": [["Cu", "1a", 0, 0, 0], ["Cu", "2i", 0.4456, 0.0932, 0.1069], ["H", "2i", 0.0353, 0.9978, 0.3677], ["H", "2i", 0.0476, 0.3172, 0.1681], ["H", "2i", 0.0915, 0.2335, 0.5021], ["H", "2i", 0.1119, 0.2777, 0.7026], ["H", "2i", 0.1497, 0.8131, 0.6287], ["H", "2i", 0.2473, 0.6902, 0.9556], ["H", "2i", 0.299, 0.9664, 0.5647], ["H", "2i", 0.2839, 0.7037, 0.0804], ["H", "2i", 0.2895, 0.182, 0.9271], ["H", "2i", 0.2918, 0.384, 0.1617], ["H", "2i", 0.3292, 0.3623, 0.3396], ["C", "2i", 0.1512, 0.9358, 0.6356], ["C", "2i", 0.206, 0.954, 0.7503], ["C", "2i", 0.2079, 0.3107, 0.5171], ["C", "2i", 0.2205, 0.3339, 0.6302], ["C", "2i", 0.3406, 0.3846, 0.4255], ["C", "2i", 0.3686, 0.4313, 0.6495], ["C", "2i", 0.4917, 0.4876, 0.4426], ["O", "2i", 0.0168, 0.9786, 0.8359], ["O", "2i", 0.2128, 0.3582, 0.8655], ["O", "2i", 0.2266, 0.2886, 0.1712], ["O", "2i", 0.2618, 0.6236, 0.8174], ["O", "2i", 0.2697, 0.7616, 0.0092], ["O", "2i", 0.3104, 0.084, 0.9712], ["O", "2i", 0.3657, 0.5768, 0.1954], ["O", "2i", 0.4349, 0.9389, 0.7537], ["S", "2i", 0.3704, 0.4579, 0.7948]], "relaxed_in": "r²SCAN+rVV10", "starting_structure": "a measured one from the Crystallography Open Database"}, "ground_state": {"method": "r²SCAN+rVV10", "program": "dft", "energy_above_hull_meV_per_atom": 164}, "notes_on_the_results": {"notes": ["By their coarse meshes of k-points, the list's energies can be several meV off.", "Spins are opposed in all of the Cu2–Cu2 pairs at 3.00 Å and in all of the Cu1–Cu2 pairs at 3.32 Å. The spins form (102) layers 1.5 Å apart, three up and three down.", "This is the lowest state found from 19 collinear starts. The list's distances and energies, per Cu, are from rougher runs with fewer k-points, on the structure relaxed from parallel spins. With the two compared states relaxed and with the full k-points, this state lies 12.7 meV per Cu below parallel spins. The list leaves out further states, from −11.4 up."]}}